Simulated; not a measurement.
{"formula": "Ca3MoN3", "space_group": "Cmcm", "property": "magnetic ground state among collinear orders", "method": {"name": "r²SCAN", "program": "dft", "known_error": "On metals with no moment on V to Ni or in an f shell in our tests, it told rightly whether a magnet has a net moment or is an antiferromagnet in 4 of 7, gave moments to 7 of 18 that have no magnetic order, and made weak magnets' moments several times too large. Its competing phases and elements may have used any of our builds. Put on one zero, their energies agreed within 0.13 meV per atom in nine of ten, but about one magnetic run in fifty ended in another state."}, "notes": ["The moments are spins alone, and a site's is that within a sphere whose radius is about 0.4 of its atom's shortest bond.", "A label such as N1 counts that element's sites, in the structure's order.", "r²SCAN can give a metal moments that are too large, or that the real one lacks, and can choose the wrong order."], "caution": "Some of these results are doubtful; see the notes after them.", "structure": {"cell": {"a": 8.665, "b": 10.364, "c": 5.085}, "sites": [["Ca", "4c", 0, 0.1077, 0.25], ["Ca", "8g", 0.2182, 0.3852, 0.25], ["Mo", "4c", 0, 0.6893, 0.25], ["N", "4c", 0, 0.8749, 0.25], ["N", "8g", 0.2034, 0.6238, 0.25]], "relaxed_in": "r²SCAN", "starting_structure": "a calculated one from the Open Quantum Materials Database"}, "values": {"magnetic_order": "antiferromagnetic", "kind_of_order_is_decided_in_this_method": true, "net_moment_μB_per_formula_unit": 0.0, "site_moments_μB": {"Mo": [0.26, -0.26], "N1": [0.05, -0.05]}, "list_of_orders": [{"order": "the ground state's order (spins opposed in all of the Mo–Mo pairs at 4.68 Å, none at 5.17 Å and all at 6.75 Å)", "energy_meV_per_magnetic_atom": -30}, {"order": "spins opposed in all of the Mo–Mo pairs at 4.68 Å, all at 5.17 Å and none at 6.75 Å", "energy_meV_per_magnetic_atom": -27}, {"order": "spins opposed in none of the Mo–Mo pairs at 4.68 Å, half at 5.17 Å and half at 6.75 Å", "energy_meV_per_magnetic_atom": -26}, {"order": "spins opposed in half of the Mo–Mo pairs at 4.68 Å, half at 5.17 Å and none at 6.75 Å", "energy_meV_per_magnetic_atom": -4.4}, {"order": "parallel spins", "energy_meV_per_magnetic_atom": 0}]}, "ground_state": {"method": "r²SCAN", "program": "dft", "energy_above_hull_meV_per_atom": 0}, "notes_on_the_results": {"notes": ["By their coarse meshes of k-points, the list's energies can be several meV off.", "Learned potentials relaxed some other structures of this formula and put them higher, and DFT didn't calculate them, so one may still be lower.", "Spins are opposed in all of the Mo–Mo pairs at 4.68 Å and in none at 5.09 Å. The spins form alternating (101) layers, 2.2 Å apart.", "This is the lowest state found from ten collinear starts. The list's distances and energies, per Mo, are from rougher runs with fewer k-points, on the structure relaxed from parallel spins. With the two compared states relaxed and with the full k-points, this state lies 33 meV per Mo below parallel spins. The list leaves out further states, from −3.9 up.", "The ground state's bands, in r²SCAN, touch or overlap only slightly, and that functional can close a real gap."]}}